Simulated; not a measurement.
{"material": "amorphous Be₀.₉Mg₀.₁O₁ on 4H-SiC", "family": "amorphous insulators on GaN and silicon carbide", "design": {"channel": "4H-SiC", "host": "Be", "guest": "Mg", "share": 0.1, "nitrogen": 0}, "what": "one cell of amorphous Be₀.₉Mg₀.₁O₁", "formula": "Be68Mg7O75", "method": "Quenched from the melt with the learned potential PET-MAD, which also gave the vibrations, and relaxed with its cell in r²SCAN (our DFT code). The gap with vibrations is from one snapshot, so its difference from the gap at rest is noisy. A gap is at Γ. It passes over one filled level for every 20 anions, and up to as many empty ones that are spread over fewer than ten atoms. The optical permittivity is from r²SCAN in VASP.", "check_against_measurements": {"summary": "Barriers for holes were compared with 18 photoemission values from three groups, mostly of simple oxides on GaN. A change of insulator within one group's values was 0.63 eV off, against 1.03 eV for predicting no change, but among the metal oxides alone it was hardly better than predicting no change. Barriers for electrons failed the same check (1.6 eV off, no better than no change), and oxynitrides, the interface's own dipole and the other properties are unchecked.", "properties": {"barrier for holes": {"bar": "missed, with an error in a change of 0.63 eV, where 0.5 was allowed and predicting no change gives 1.03", "least_change_taken_as_resolved": "0.65 eV"}}, "failed": {"barrier for electrons": "an error in a change of 1.63 eV, against a bar of 0.50 and 1.60 for predicting no change"}}, "known_limit": "Against 12 measured cases on GaN and SiC, ten of this method's conduction edges were within about 0.8 eV, as often high as low. MgO's was about 3 eV too low, and that of an oxide of Al and Ti 1.5 eV too high. So a change in the barrier for electrons between insulators was no better than predicting none.", "caveats": ["By our own rule, a cell is partly crystallised if its cations' strongest Bragg peak is over half a perfect crystal's. Glassy ones have 0.15 to 0.4 of it, and some lie between.", "The hybrid's gaps of these glasses can miss those of real films by about 2 eV either way. Silica's is 9.9 eV against a measured 8.9 (Afanas'ev and Stesmans, 2000), and MgO's barriers on GaN are 2.3 eV for holes and 0.1 for electrons, against a measured 1.2 and 2.8 (Supardan and colleagues, 2019)."], "quench_ps": 14.4, "partly_crystallised": false, "density_g_cm3": 2.432, "optical_permittivity_zz": 2.675, "gap_ev": {"r2scan": 5.195, "hse06": 6.321, "dielectric_dependent_pbe0": 8.287, "dielectric_dependent_pbe0_with_vibrations": 7.9}, "cations": {"Be": {"anions_around": 3.515, "median_bond_angstrom": 1.606}, "Mg": {"anions_around": 4.714, "median_bond_angstrom": 2.048}}, "largest_force_left_ev_angstrom": 0.056, "structure_from_learned_potential": {"lattice_angstrom": [[11.076, 0.0, 0.0], [0.0, 11.076, 0.0], [0.0, 0.0, 11.076]], "sites_fractional": [["Be", 0.5525, 0.2097, 0.1991], ["O", 0.8963, 0.4911, 0.3167], ["Be", 0.2869, 0.4875, 0.7643], ["Be", 0.2183, 0.8053, 0.1951], ["O", 0.3756, 0.1653, 0.8803], ["O", 0.4453, 0.9495, 0.3028], ["O", 0.3059, 0.5773, 0.3108], ["O", 0.0489, 0.4874, 0.1506], ["Be", 0.5625, 0.6402, 0.9198], ["Be", 0.3441, 0.6267, 0.6428], ["Be", 0.6966, 0.6693, 0.5606], ["Be", 0.6472, 0.8889, 0.4613], ["O", 0.5604, 0.3481, 0.1992], ["Mg", 0.1478, 0.4784, 0.3034], ["Be", 0.3722, 0.6044, 0.0334], ["O", 0.3622, 0.9553, 0.013], ["Mg", 0.2636, 0.0314, 0.8314], ["Be", 0.669, 0.2094, 0.8974], ["Be", 0.2657, 0.0223, 0.0971], ["Be", 0.0742, 0.5873, 0.5355], ["O", 0.7347, 0.6283, 0.4248], ["O", 0.683, 0.8592, 0.8783], ["Be", 0.0953, 0.1565, 0.6285], ["Be", 0.9395, 0.4746, 0.7069], ["O", 0.0013, 0.5975, 0.6644], ["O", 0.0361, 0.4958, 0.8918], ["Be", 0.5855, 0.6337, 0.1605], ["Be", 0.1048, 0.4683, 0.0279], ["Be", 0.396, 0.5205, 0.4183], ["O", 0.8305, 0.498, 0.7923], ["O", 0.4041, 0.0073, 0.7116], ["Be", 0.9356, 0.7259, 0.7033], ["Be", 0.7374, 0.8327, 0.7515], ["O", 0.8699, 0.6402, 0.0018], ["Be", 0.4889, 0.0034, 0.0656], ["O", 0.5761, 0.9007, 0.0986], ["Be", 0.1257, 0.8435, 0.8479], ["Be", 0.892, 0.157, 0.9788], ["O", 0.6633, 0.5258, 0.6103], ["O", 0.3653, 0.6479, 0.5049], ["O", 0.1244, 0.694, 0.4664], ["Be", 0.6678, 0.2301, 0.4254], ["Be", 0.0961, 0.8826, 0.6207], ["Be", 0.9407, 0.4312, 0.2], ["O", 0.2483, 0.813, 0.3345], ["O", 0.3929, 0.7501, 0.7021], ["O", 0.3839, 0.1086, 0.4626], ["O", 0.7539, 0.9705, 0.7061], ["O", 0.3702, 0.8836, 0.5274], ["O", 0.7887, 0.9398, 0.4996], ["Be", 0.5478, 0.8658, 0.2416], ["O", 0.8077, 0.075, 0.2569], ["O", 0.1065, 0.4679, 0.4804], ["O", 0.1485, 0.1496, 0.7542], ["Mg", 0.8716, 0.2304, 0.5927], ["Be", 0.3312, 0.8796, 0.669], ["O", 0.7723, 0.712, 0.6893], ["Be", 0.3869, 0.3779, 0.5966], ["O", 0.1489, 0.3305, 0.0208], ["O", 0.3311, 0.735, 0.1215], ["Be", 0.271, 0.3934, 0.9749], ["Be", 0.8771, 0.9542, 0.6131], ["O", 0.6011, 0.0956, 0.8488], ["Be", 0.8911, 0.1553, 0.1883], ["Be", 0.0761, 0.9823, 0.2608], ["Be", 0.6437, 0.8231, 0.0082], ["O", 0.1174, 0.9318, 0.4931], ["O", 0.3919, 0.3484, 0.0283], ["O", 0.1612, 0.2904, 0.2803], ["Be", 0.3964, 0.6489, 0.2248], ["O", 0.9637, 0.8485, 0.6469], ["O", 0.4654, 0.5521, 0.1269], ["Be", 0.3203, 0.7066, 0.8247], ["Be", 0.8969, 0.5246, 0.9243], ["O", 0.4277, 0.6785, 0.9233], ["Be", 0.6825, 0.0418, 0.2831], ["O", 0.7624, 0.2042, 0.0055], ["O", 0.3643, 0.3908, 0.4652], ["O", 0.2315, 0.7752, 0.9251], ["Be", 0.6964, 0.0413, 0.5675], ["O", 0.5434, 0.5239, 0.3893], ["O", 0.8687, 0.3046, 0.1915], ["Be", 0.7872, 0.3221, 0.0744], ["Be", 0.349, 0.8149, 0.0023], ["Be", 0.3468, 0.9004, 0.3879], ["Be", 0.3877, 0.2029, 0.0262], ["Be", 0.0497, 0.3522, 0.5275], ["O", 0.64, 0.6811, 0.0339], ["O", 0.1941, 0.8849, 0.7214], ["Be", 0.0817, 0.609, 0.8], ["O", 0.2579, 0.372, 0.8271], ["O", 0.0924, 0.9782, 0.9074], ["O", 0.9493, 0.8569, 0.0566], ["O", 0.9725, 0.0811, 0.594], ["O", 0.5026, 0.1385, 0.0937], ["Be", 0.0267, 0.9761, 0.0371], ["Be", 0.4452, 0.7632, 0.5542], ["O", 0.5702, 0.998, 0.517], ["O", 0.1629, 0.9482, 0.1554], ["O", 0.968, 0.1, 0.0828], ["Be", 0.4723, 0.1028, 0.7946], ["O", 0.7162, 0.1791, 0.542], ["O", 0.6996, 0.5547, 0.2054], ["O", 0.78, 0.4455, 0.0075], ["O", 0.2437, 0.5433, 0.0121], ["Be", 0.4911, 0.0574, 0.3892], ["Be", 0.7562, 0.583, 0.0632], ["Be", 0.2576, 0.6805, 0.4092], ["Mg", 0.2865, 0.243, 0.4176], ["Be", 0.0121, 0.7987, 0.1662], ["O", 0.6569, 0.3254, 0.8303], ["Mg", 0.5536, 0.4189, 0.7274], ["Be", 0.4313, 0.0182, 0.565], ["Be", 0.0453, 0.0451, 0.4729], ["O", 0.6676, 0.9034, 0.3163], ["O", 0.9501, 0.1802, 0.8592], ["Be", 0.1126, 0.8201, 0.4056], ["Be", 0.4702, 0.4118, 0.117], ["Be", 0.048, 0.0898, 0.8337], ["Be", 0.1811, 0.2558, 0.1393], ["O", 0.3952, 0.498, 0.6788], ["O", 0.1359, 0.2235, 0.5132], ["O", 0.0059, 0.8578, 0.2964], ["Be", 0.6173, 0.4389, 0.2888], ["Be", 0.3484, 0.2694, 0.7925], ["Be", 0.7904, 0.5733, 0.3125], ["Be", 0.661, 0.4923, 0.4739], ["O", 0.2712, 0.1561, 0.1042], ["O", 0.2239, 0.6096, 0.7596], ["Be", 0.5878, 0.6664, 0.3873], ["Be", 0.1981, 0.6796, 0.0407], ["O", 0.0399, 0.0889, 0.3392], ["Be", 0.7244, 0.5784, 0.7349], ["O", 0.0156, 0.7385, 0.8428], ["O", 0.7051, 0.3693, 0.3935], ["Be", 0.9415, 0.7501, 0.9669], ["O", 0.9435, 0.2925, 0.4329], ["Be", 0.0629, 0.2267, 0.3718], ["O", 0.5854, 0.7563, 0.5098], ["Be", 0.7185, 0.4386, 0.8758], ["O", 0.9868, 0.3519, 0.6629], ["Be", 0.6789, 0.9897, 0.8232], ["O", 0.5264, 0.7183, 0.2646], ["O", 0.433, 0.2805, 0.6843], ["O", 0.1164, 0.7168, 0.1445], ["Mg", 0.0788, 0.3127, 0.8398], ["O", 0.5938, 0.1484, 0.3241], ["O", 0.6231, 0.5521, 0.8366], ["Mg", 0.8479, 0.9242, 0.3366], ["Be", 0.8504, 0.3628, 0.3562]]}, "structure_after_r2scan": {"lattice_angstrom": [[11.137, -0.058, -0.075], [-0.058, 11.116, -0.056], [-0.075, -0.056, 10.939]], "sites_fractional": [["Be", 0.5518, 0.2117, 0.2004], ["O", 0.8957, 0.4923, 0.3208], ["Be", 0.2848, 0.4877, 0.7622], ["Be", 0.2172, 0.8044, 0.1937], ["O", 0.3768, 0.1668, 0.8788], ["O", 0.4436, 0.9492, 0.2996], ["O", 0.306, 0.5765, 0.3078], ["O", 0.0505, 0.486, 0.1548], ["Be", 0.5624, 0.6406, 0.9208], ["Be", 0.3454, 0.627, 0.6408], ["Be", 0.6973, 0.672, 0.5635], ["Be", 0.6477, 0.8898, 0.4622], ["O", 0.5624, 0.3493, 0.197], ["Mg", 0.1529, 0.4729, 0.3064], ["Be", 0.3722, 0.6034, 0.0311], ["O", 0.3586, 0.9566, 0.0124], ["Mg", 0.2641, 0.0311, 0.8332], ["Be", 0.6679, 0.2098, 0.8968], ["Be", 0.2632, 0.0221, 0.0983], ["Be", 0.0749, 0.5858, 0.5363], ["O", 0.7355, 0.6318, 0.4275], ["O", 0.6792, 0.8592, 0.8787], ["Be", 0.0987, 0.1552, 0.6295], ["Be", 0.9402, 0.4741, 0.7091], ["O", 0.9987, 0.5965, 0.6625], ["O", 0.0347, 0.4977, 0.8921], ["Be", 0.5859, 0.6345, 0.1615], ["Be", 0.1041, 0.468, 0.0301], ["Be", 0.3976, 0.5202, 0.4155], ["O", 0.8298, 0.4961, 0.7917], ["O", 0.404, 0.0066, 0.712], ["Be", 0.936, 0.7252, 0.7015], ["Be", 0.7399, 0.8331, 0.7549], ["O", 0.8689, 0.6422, 0.0013], ["Be", 0.4847, 0.004, 0.0688], ["O", 0.5719, 0.9017, 0.0976], ["Be", 0.1263, 0.8432, 0.8471], ["Be", 0.8919, 0.1573, 0.9749], ["O", 0.6612, 0.5275, 0.6122], ["O", 0.3676, 0.648, 0.5029], ["O", 0.1253, 0.6919, 0.4661], ["Be", 0.6687, 0.2317, 0.4282], ["Be", 0.0967, 0.8816, 0.6188], ["Be", 0.9414, 0.4324, 0.2035], ["O", 0.248, 0.8104, 0.3344], ["O", 0.3915, 0.7511, 0.7027], ["O", 0.3844, 0.106, 0.4616], ["O", 0.7593, 0.9702, 0.7108], ["O", 0.3725, 0.8825, 0.5259], ["O", 0.7886, 0.9406, 0.5004], ["Be", 0.5457, 0.8656, 0.241], ["O", 0.8054, 0.0742, 0.2537], ["O", 0.1114, 0.4662, 0.4847], ["O", 0.1511, 0.1501, 0.7569], ["Mg", 0.8759, 0.2278, 0.5957], ["Be", 0.3315, 0.8797, 0.6685], ["O", 0.7747, 0.7124, 0.6925], ["Be", 0.3851, 0.38, 0.594], ["O", 0.1466, 0.3311, 0.0192], ["O", 0.3309, 0.7356, 0.1215], ["Be", 0.2687, 0.3935, 0.9739], ["Be", 0.8786, 0.9528, 0.6143], ["O", 0.6014, 0.0951, 0.8463], ["Be", 0.8905, 0.1547, 0.1882], ["Be", 0.0763, 0.9799, 0.2629], ["Be", 0.6416, 0.8243, 0.0092], ["O", 0.119, 0.9317, 0.4911], ["O", 0.3871, 0.3478, 0.0312], ["O", 0.1596, 0.2867, 0.2798], ["Be", 0.3963, 0.6499, 0.2244], ["O", 0.9651, 0.8471, 0.6445], ["O", 0.4661, 0.5526, 0.1251], ["Be", 0.3202, 0.7062, 0.8239], ["Be", 0.8973, 0.5255, 0.9253], ["O", 0.4279, 0.6754, 0.9214], ["Be", 0.6808, 0.0424, 0.2817], ["O", 0.7647, 0.2053, 0.003], ["O", 0.365, 0.3905, 0.46], ["O", 0.2328, 0.7748, 0.9232], ["Be", 0.6983, 0.0427, 0.569], ["O", 0.5447, 0.5246, 0.3885], ["O", 0.8696, 0.3044, 0.194], ["Be", 0.789, 0.3223, 0.0751], ["Be", 0.347, 0.817, 0.0041], ["Be", 0.3462, 0.9006, 0.3858], ["Be", 0.3851, 0.2031, 0.0263], ["Be", 0.0517, 0.3521, 0.53], ["O", 0.6405, 0.6839, 0.0363], ["O", 0.1949, 0.8848, 0.7205], ["Be", 0.0818, 0.6092, 0.7992], ["O", 0.2574, 0.372, 0.8246], ["O", 0.0917, 0.9777, 0.9066], ["O", 0.9468, 0.859, 0.0542], ["O", 0.976, 0.0793, 0.5949], ["O", 0.499, 0.1391, 0.0953], ["Be", 0.0217, 0.9781, 0.0333], ["Be", 0.4468, 0.7642, 0.5543], ["O", 0.5718, 0.9988, 0.518], ["O", 0.1645, 0.9475, 0.1599], ["O", 0.967, 0.1013, 0.0809], ["Be", 0.4721, 0.1017, 0.7965], ["O", 0.719, 0.1795, 0.5448], ["O", 0.7007, 0.5573, 0.207], ["O", 0.7827, 0.4461, 0.0102], ["O", 0.2433, 0.5429, 0.0109], ["Be", 0.4916, 0.0575, 0.3884], ["Be", 0.7567, 0.5852, 0.064], ["Be", 0.2579, 0.6794, 0.4081], ["Mg", 0.287, 0.2392, 0.4175], ["Be", 0.0109, 0.7987, 0.163], ["O", 0.6523, 0.3264, 0.8332], ["Mg", 0.5512, 0.4202, 0.7285], ["Be", 0.433, 0.0167, 0.5652], ["Be", 0.0472, 0.0444, 0.473], ["O", 0.6658, 0.9044, 0.3159], ["O", 0.9494, 0.177, 0.8542], ["Be", 0.1129, 0.8175, 0.4045], ["Be", 0.4705, 0.4129, 0.1161], ["Be", 0.049, 0.089, 0.8321], ["Be", 0.1784, 0.2542, 0.1372], ["O", 0.3938, 0.4996, 0.6783], ["O", 0.1377, 0.2218, 0.514], ["O", 0.0044, 0.8557, 0.2956], ["Be", 0.6196, 0.4397, 0.2883], ["Be", 0.3464, 0.269, 0.7894], ["Be", 0.793, 0.5763, 0.3159], ["Be", 0.6607, 0.4929, 0.4758], ["O", 0.267, 0.1555, 0.1004], ["O", 0.2221, 0.6087, 0.757], ["Be", 0.5888, 0.6671, 0.3883], ["Be", 0.198, 0.6785, 0.0373], ["O", 0.0359, 0.0874, 0.3387], ["Be", 0.7251, 0.5781, 0.737], ["O", 0.0166, 0.7384, 0.8423], ["O", 0.7059, 0.3703, 0.3964], ["Be", 0.9414, 0.7506, 0.965], ["O", 0.9451, 0.292, 0.4343], ["Be", 0.0622, 0.2252, 0.3714], ["O", 0.5865, 0.7577, 0.5129], ["Be", 0.7188, 0.438, 0.8777], ["O", 0.9898, 0.3521, 0.6664], ["Be", 0.678, 0.9889, 0.8237], ["O", 0.526, 0.7189, 0.2658], ["O", 0.4301, 0.2831, 0.6811], ["O", 0.1144, 0.7186, 0.1375], ["Mg", 0.0783, 0.3123, 0.8381], ["O", 0.5944, 0.1493, 0.3252], ["O", 0.6255, 0.5526, 0.8397], ["Mg", 0.8473, 0.9253, 0.3349], ["Be", 0.8514, 0.3633, 0.3584]]}, "run_times": ["r²SCAN and HSE06 on the channel's crystal in our DFT code (8 atoms): 8 s on 16 vCPUs (Intel Xeon).", "melt, quench and vibrations of the glass with PET-MAD, 6 runs (150 atoms): 2,165 to 2,335 s each on 4 vCPUs (Intel Xeon).", "r²SCAN relaxation of the glass in our DFT code, 6 runs (150 atoms): 106 to 310 s each on 16 vCPUs (AMD EPYC, Intel Xeon).", "levels of the glass in our DFT code, once with HSE06 and twice with dielectric-dependent PBE0, 6 runs (150 atoms): 158 to 509 s each on 16 vCPUs (AMD EPYC, Intel Xeon).", "melt and quench of the insulator on the channel with PET-MAD, 10 runs (320 atoms): 1,686 to 2,667 s each on 16 vCPUs (AMD EPYC).", "r²SCAN relaxation of the stack in our DFT code, 10 runs (416 atoms): 156 to 467 s each on 16 vCPUs (AMD EPYC, Intel Xeon)."]}